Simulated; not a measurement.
{"formula": "Tl", "space_group": "P6_3/mmc", "property": "the elastic constants, and the bulk, shear and Young's moduli", "method": {"name": "small strains, starting from the crystal as relaxed in OFR2", "program": "VASP 6.6.1", "run_in": "OFR2", "as_run": ["VASP strained the relaxed crystal, in OFR2."], "in_general": "The cell is strained slightly along each independent direction, its atoms are relaxed, and the elastic constants are read from the stresses, in the ground state's own method and magnetic order. The moduli are Hill's means for a dense polycrystal at 0 K. They say how a perfect crystal gives at first, and nothing of when it yields or breaks. Our DFT code, VASP or ABINIT gives the forces and stresses, and our own scripts fit the constants to them. Outside our DFT code they also relax the atoms, and they correct VASP's stress for its cutoff."}, "notes": ["VASP strained the relaxed crystal, in OFR2."], "values": {"bulk_modulus_in_GPa": 35, "shear_modulus_in_GPa": 6, "Young's_modulus_in_GPa": 18}, "structure": {"cell": {"a": 3.483, "c": 5.502}, "sites": [["Tl", "2c", "1/3", "2/3", 0.25]], "relaxed_in": "OFR2", "starting_structure": "a measured one from the Crystallography Open Database"}, "notes_on_the_results": {"notes": ["Elastic constants in GPa (atoms relaxed under strains of about 2%, x along a and y in the plane of a and b): C₁₁ = 40.0, C₁₂ = 33.0, C₁₃ = 29.0, C₃₃ = 56.2, C₄₄ = 7.9.", "A polycrystal, by Hill's mean: bulk modulus 35.1 GPa, shear modulus 6.2 GPa, Young's modulus 17.5 GPa, Poisson's ratio 0.42."]}, "run_times": {"this_calculation": ["The learned potential PET-OMat, finite-difference Hessian to precondition DFT's relaxation, 4 runs (2 atoms): 1 to 12 s each on 4 vCPUs (AMD EPYC), summing to 25 s.", "VASP, OFR2 relaxation in a fixed cell for the elastic constants, 2 runs (2 atoms, 7,935 k-points, 1 step): 1.8 min each on 16 vCPUs (AMD EPYC).", "VASP, OFR2 relaxation in a fixed cell for the elastic constants, 2 runs (2 atoms, 7,935 k-points, 3 steps): 8.0 min to 2.0 h each on 32 vCPUs (AMD EPYC).", "Together these used 70 vCPU-hours."]}}